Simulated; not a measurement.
{"formula": "Ru3RhAl4", "space_group": "P4/mmm", "property": "plasma frequency and Fermi velocity", "method": {"name": "r²SCAN", "program": "The DFT code and BoltzTraP2 26.3.1", "known_error": "In our tests on 28 metals, its plasma frequencies missed the measured ones by 13% in the median and were mostly too high, most of all in the magnets Fe and FeSn, at 1.7 and 2.6 times the measured."}, "notes": ["BoltzTraP2 interpolated the bands from 459 irreducible k-points. The sums over the Fermi surface are at 300 K, without spin–orbit coupling. The plasma frequency is Drude's, unscreened. All electrons are taken to have one mean free path λ, which isn't calculated. Correlations that make electrons heavier are left out."], "caution": "The crystal's structure or ground state is in some doubt; see the notes after the results.", "values": {"plasma_frequency_eV": 6.16, "rms_fermi_velocity_1e5_m_per_s": 5.47, "resistivity_times_mean_free_path_1e-16_ohm_m2": 8.45, "lowest_plasma_frequency_eV": 4.71, "highest_plasma_frequency_eV": 6.78, "resistivity_times_mean_free_path_along_best_axis_1e-16_ohm_m2": 6.88, "resistivity_times_mean_free_path_along_worst_axis_1e-16_ohm_m2": 15.5}, "structure": {"cell": {"a": 2.978, "c": 11.944}, "sites": [["Ru", "1a", 0, 0, 0], ["Ru", "2g", 0, 0, 0.2499], ["Rh", "1b", 0, 0, 0.5], ["Al", "2h", 0.5, 0.5, 0.1247], ["Al", "2h", 0.5, 0.5, 0.3719]], "relaxed_in": "r²SCAN", "starting_structure": "a calculated one from the Alexandria database"}, "ground_state": {"method": "r²SCAN", "program": "dft", "energy_above_hull_meV_per_atom": 9, "magnetic_order": "none"}, "notes_on_the_results": {"notes": ["The plasma frequency is 6.78 eV in the ab plane and 4.71 along c, with a root mean square of 6.16. On their own k-mesh, these sums have 0.64 states per eV and atom at the Fermi level.", "The resistivity times λ is 6.88 × 10⁻¹⁶ Ω m² in the ab plane and 15.5 along c, with a harmonic mean of 8.45.", "The remaining notes are on the crystal's structure and ground state.", "Another structure of this formula, one built by analogy with a form of RhIr₃Al₄, in space group I4/mmm, lies 7 meV per atom below the crystal."]}, "run_times": {"this_property": ["r²SCAN single point with band energies, 2 runs (8 atoms, 400 k-points): 12 s (bands at 84 k-points) and 15 s (bands at 198 k-points) on 4 vCPUs (AMD EPYC).", "r²SCAN single point with band energies, 3 runs (8 atoms, 400 k-points): from 7 s (bands at 459 k-points) to 9 s (bands at 320 k-points) on 16 vCPUs (AMD EPYC), summing to 24 s.", "BoltzTraP2, band interpolation and Boltzmann transport, 3 runs (8 atoms, 10 bands): from 13 s (459 irreducible k-points) to 15 s (198 irreducible k-points) on 4 vCPUs (AMD EPYC), summing to 43 s.", "Together these used 11 vCPU-minutes."]}}